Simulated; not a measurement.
{"step": "BC* → B* + C*", "face": "C54-TiSi₂(111)", "about": "Part of a survey of atoms and small clusters of C, B, Si and P, some with N or O, which a precursor or co-reactant might leave in the thermal atomic layer deposition of TiSi2 on itself. The slab was cut from the crystal at rev-vdW-DF2's lattice (a = 4.805, b = 8.267, c = 8.541 Å), and is 6.9 Å thick, with its lowest 42% of atoms held and Si outermost. In rev-vdW-DF2 it had the lowest surface energy of 26 endings of 9 low-index faces that aren't polar, each in its smallest cell, at chemical potentials midway between those of the film's equilibria with its two neighbouring solids. In rev-vdW-DF2's tests of this slab with Cl, CO and an adatom, a finer k-mesh than the energies' moved an energy of adsorption by up to 0.01 eV (1.1%), a wider cell (where the site was the same) by 0.006 eV (0.5%), and more held layers by 0.04 eV (3.5%), where the percentages are of those energies' mean size. The film is taken to be this form of the crystal, though it may grow in another, or be amorphous.", "method": "Plane-wave PAW DFT in our DFT code. rev-vdW-DF2 made the structures and vibrations, from starts that learned potentials proposed, and r²SCAN+rVV10, optB88-vdW and RPBE are single points on those structures. optB88-vdW is close kin to rev-vdW-DF2, so their agreement shows little, and RPBE has no dispersion, so it binds large fragments too weakly. A star marks what is adsorbed. Each fragment is alone in its cell on a clean face, where a film that grows is crowded and rough. Energies are electronic, with no zero-point energy unless they say so. The slab is Ti24Si48, with its lowest 30 atoms held, in a cell of 1.36 nm² by 20 Å, with a dipole correction. Its k-mesh is 2×2 shifted for structures and 3×3 for energies, which are extrapolated from a Gaussian smearing of 0.2 eV. Each energy had a search for lower electronic states. rev-vdW-DF2's also tested for a magnet, and the other methods have spin only where it found one. Wavenumbers are with the slab held still, so by the reduced mass the stretch of a bond to one of its atoms is too low, by up to about half where that atom is much the lighter. Reactants and products are each at their lowest found, and apart, from runs that aren't among those timed here. Atoms count as bonded within 1.22 times the sum of their covalent radii plus 0.1 Å, and hollows of different stacking aren't told apart.", "search": "The learned potential PET-MAD began 18 scans and 40 guesses with the bonds half made, and refined the lowest, which it also tried at 24 other places. Another learned potential climbed from 32 copies of the lowest tops. DFT tried 3 of the lowest paths, and a lower one may exist. Moves between sites and conformers are taken to be faster than the step. One calculator jumped between all these structures, which is the likely cause of any warning on its trajectory's energy.", "known_errors": ["Against 15 barriers of small molecules on Ru, Rh, Ir and NiAl, derived from measurements (three are those of functionals that match molecular beams, one of them RPBE), the mean absolute error was 0.41 eV (46% of the mean size) in rev-vdW-DF2, 0.50 (55%) in r²SCAN+rVV10, 0.35 (39%) in optB88-vdW and 0.16 (18%) in RPBE. On average rev-vdW-DF2 put the 7 from the gas 0.56 eV (77%) too low, the 5 splittings on the surface 0.29 eV (31%) too low and the 3 recombinations 0.28 eV (22%) too high. In rev-vdW-DF2, 29 differences between them of over 0.2 eV (0.87 on average) were 58% off, and 86% had the right sign. So rev-vdW-DF2 missed our pass mark (0.2 eV and 25%, with differences under 50% off and 85% right in sign). RPBE met it. Trends between faces are barely tested. No measured case had a halogen, a precursor or a large ligand, or was on Mo or a silicide.", "No measured case had B, Si, P, a bare cluster or a C–C scission, and the error in an energy of formation grows with each atom.", "A random 162 steps were searched again on PET-MAD alone, about three times as hard and from another seed. In rev-vdW-DF2 its top was over 0.1 eV lower (about 14% of a typical barrier) in 24, and that much higher in 11. Only 10 of the lower ones were converged saddles that lead to the products, and those were at most 0.5 eV lower.", "As a test of the program alone, VASP made r²SCAN+rVV10 single points on the same structures for 1099 steps of smaller fragments without spin. Its barriers differed from our DFT code's by a mean 0.004 eV (0.6% of their mean size), and by at most 0.03."], "outcome": "The top is a saddle that was converged on DFT's forces, with a negative curvature along its mode. DFT relaxations from its two sides gave the structures before and after it. Those could stop at 0.05 eV/Å, so either may be a shelf and no true minimum.", "top_above_the_reactants_eV": {"rev-vdW-DF2": 1.68, "r²SCAN+rVV10": 1.61, "optB88-vdW": 1.65, "RPBE": 1.67, "range": "0.07 eV, 4% of their mean size (0.07 eV without RPBE)"}, "reaction_energy_eV": {"rev-vdW-DF2": 0.41, "r²SCAN+rVV10": 0.4, "optB88-vdW": 0.32, "RPBE": 0.44, "range": "0.12 eV, 31% of their mean size (0.09 eV without RPBE)", "signs": "agree"}, "rates": {"about": "By transition-state theory, at kT/h over the highest in free energy of the top and the two sides, with no tunnelling, diffusion or count of equivalent paths. Where two fragments meet, a constant is per site, and is to be multiplied by both coverages. The adsorbate's atoms vibrate harmonically on a rigid slab, with imaginary modes and those under 50 cm⁻¹ raised to that, which understates the entropy of what is loosely bound.", "°C": [200, 300, 400], "forward": {"rev-vdW-DF2_zero_point_change_to_the_top_eV": -0.04, "rev-vdW-DF2_prefactor_over_the_top_at_300_°C_per_s": "8.6e+12", "log10_rate_constant_per_s": {"rev-vdW-DF2": [-4.6, -1.5, 0.7], "r²SCAN+rVV10": [-3.9, -0.9, 1.2], "optB88-vdW": [-4.3, -1.3, 0.9], "RPBE": [-4.5, -1.4, 0.8], "range": [0.7, 0.6, 0.5], "range_without_RPBE": [0.7, 0.6, 0.5]}}, "backward": {"rev-vdW-DF2_zero_point_change_to_the_top_eV": -0.04, "rev-vdW-DF2_prefactor_over_the_top_at_300_°C_per_s": "1.1e+13", "log10_rate_constant_per_s": {"rev-vdW-DF2": [-0.1, 2.2, 3.9], "r²SCAN+rVV10": [0.6, 2.8, 4.4], "optB88-vdW": [-0.7, 1.7, 3.5], "RPBE": [0.4, 2.7, 4.2], "range": [1.3, 1.1, 0.9], "range_without_RPBE": [1.3, 1.1, 0.9]}}}, "in_rev-vdW-DF2": {"apart": {"BC*": "B to 3 Si and 2 Ti; C to 2 Si and 2 Ti", "B*": "B to 3 Si and 2 Ti", "C*": "C to 3 Si and 2 Ti"}, "along_the_path": {"before": {"eV_against_the_top_on_the_structures_mesh": -1.08, "parting_B1–C2_Å": 1.54, "bonded": "B to 2 Si and 2 Ti; C to 2 Si and 2 Ti"}, "top": {"eV_against_the_top_on_the_structures_mesh": 0.0, "parting_B1–C2_Å": 2.31, "bonded": "B to 3 Si and 2 Ti; C to 2 Si and 2 Ti"}, "after": {"eV_against_the_top_on_the_structures_mesh": -0.12, "parting_B1–C2_Å": 2.75, "bonded": "B to 3 Si and 2 Ti; C to 2 Si and 2 Ti"}}, "at_the_top": {"bonds_to_the_slab_Å": {"B1–Si(s)": [1.99, 2.02, 2.06], "B1–Ti(s)": [2.31, 2.32], "C2–Si(s)": [1.82, 1.84], "C2–Ti(s)": [2.04, 2.29]}, "bader_charge_e": -3.58, "bader_charges_e": {"B1": -1.56, "C2": -2.02}, "work_function_eV": {"clean": 4.68, "with_it": 4.69}, "d_band_centre_of_the_bonded_atoms_when_clean_eV": 1.1, "largest_move_of_a_slab_atom_Å": 0.85, "wavenumbers_cm-1": "161 310 380 451 684 798", "structure_Å": "B1 0.00 0.00 0.20; C2 1.06 2.05 0.06; Ti(s) 0.92 0.72 -1.80; Ti(s) -2.02 -0.06 -0.92; Si(s) -0.32 -1.83 -0.52; Si(s) 1.80 -1.01 0.24; Si(s) -0.76 1.87 0.24; Ti(s) 0.79 3.76 -1.02; Si(s) 2.76 2.19 -0.55"}}, "doubts": ["Some of these results are doubtful; see the notes after them."], "notes_on_the_results": {"doubts": ["B* moves an atom of the slab by 1.21 Å, so it doesn't simply lie on the face as that was cut.", "C* moves an atom of the slab by 1.31 Å, so it doesn't simply lie on the face as that was cut.", "On a rigid slab the saddle has no imaginary mode, so its lowest one is left out of the rates.", "The top moves an atom of the slab by 0.85 Å, so it doesn't simply lie on the face as that was cut."]}, "run_times": ["a search for a fragment's poses with the learned potential PET-MAD (74 atoms): 163 s on 16 vCPUs (Intel Xeon).", "a search for a step's saddles with the learned potential PET-MAD (74 atoms): 1,034 s on 16 vCPUs (AMD EPYC).", "rev-vdW-DF2 search for a saddle and its ends in our DFT code, with the learned potential PET-MAD choosing the steps (74 atoms): 959 s on 16 vCPUs (AMD EPYC).", "rev-vdW-DF2 relaxation of a slab in our DFT code (72 atoms): 25 s on 16 vCPUs (AMD EPYC).", "rev-vdW-DF2 single point on a slab in our DFT code, with a search for lower electronic states, 3 runs (72 to 74 atoms): 29 to 257 s each on 16 vCPUs (AMD EPYC, Intel Xeon).", "r²SCAN+rVV10 single point on a slab in our DFT code, with a search for lower electronic states, 2 runs (72 to 74 atoms): 90 to 136 s each on 16 vCPUs (AMD EPYC, Intel Xeon).", "optB88-vdW single point on a slab in our DFT code, with a search for lower electronic states, 2 runs (72 to 74 atoms): 29 to 30 s each on 16 vCPUs (AMD EPYC).", "RPBE single point on a slab in our DFT code, with a search for lower electronic states, 2 runs (72 to 74 atoms): 27 s each on 16 vCPUs (AMD EPYC).", "searches for saddles and their ends with a learned potential, and not DFT (74 atoms): 22 s on one shared H100.", "rev-vdW-DF2 force constants of an adsorbate by finite differences in our DFT code (74 atoms): 121 s on 16 vCPUs (AMD EPYC)."]}